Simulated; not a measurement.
{"formula": "Nb4H3S8", "space_group": "P-6m2", "property": "magnetic ground state among collinear orders", "method": {"name": "r²SCAN+rVV10", "program": "dft", "known_error": "On insulators without a U in our tests, it told rightly whether a magnet has a net moment or is an antiferromagnet in 124 of 135, missed measured ordered moments by 0.4 μB on average, and gave an order to 9 of 22 that really have none. Its competing phases and elements may have used any of our builds. Put on one zero, their energies agreed within 0.13 meV per atom in nine of ten, but about one magnetic run in fifty ended in another state."}, "notes": ["The moments are spins alone, and a site's is that within a sphere whose radius is about 0.4 of its atom's shortest bond.", "A label such as Nb2 counts that element's sites, in the structure's order."], "caution": "Some of these results are doubtful; see the notes after them.", "values": {"magnetic_order": "antiferromagnetic", "kind_of_order_is_decided_in_this_method": true, "net_moment_μB_per_formula_unit": 0.0, "site_moments_μB": {"Nb2": [0.43, -0.43, 0.12, -0.12]}, "list_of_orders": [{"order": "the ground state's order (spins opposed in all of the Nb2–Nb2 pairs at 5.77 Å and none at 25.21 Å)", "energy_meV_per_magnetic_atom": -11.5}, {"order": "spins opposed in none of the Nb2–Nb2 pairs at 5.77 Å and all at 25.21 Å (0.4 μB on Nb)", "energy_meV_per_magnetic_atom": 0.0}, {"order": "parallel spins (0.5 μB on Nb)", "energy_meV_per_magnetic_atom": 0}, {"order": "no moments", "energy_meV_per_magnetic_atom": 91}]}, "structure": {"cell": {"a": 3.33, "c": 25.222}, "sites": [["Nb", "1a", 0, 0, 0], ["Nb", "1b", 0, 0, 0.5], ["Nb", "2h", "1/3", "2/3", 0.2514], ["H", "1e", "2/3", "1/3", 0], ["H", "2i", "2/3", "1/3", 0.2515], ["S", "2g", 0, 0, 0.1867], ["S", "2g", 0, 0, 0.3162], ["S", "2h", "1/3", "2/3", 0.0648], ["S", "2h", "1/3", "2/3", 0.438]], "relaxed_in": "r²SCAN+rVV10", "starting_structure": "a calculated one from the Materials Project"}, "ground_state": {"method": "r²SCAN+rVV10", "program": "dft", "energy_above_hull_meV_per_atom": 6}, "notes_on_the_results": {"notes": ["By their coarse meshes of k-points, the list's energies can be several meV off.", "Spins are parallel out to 3.33 Å, and opposed in all of the Nb2–Nb2 pairs at 5.77 Å and in 2/3 at 6.66 Å. The spins form alternating (100) layers, 5.8 Å apart.", "This is the lowest state found from seven collinear starts. The list's distances and energies, per magnetic atom, are from rougher runs with fewer k-points, on the structure relaxed from parallel spins. With the two compared states relaxed and with the full k-points, this state lies 11.2 meV per magnetic atom below parallel spins. The atoms that count as magnetic here are 1/8 of the Nb.", "In its magnetic order, a distortion shifts atoms by up to 0.02 Å, which is averaged out in the structure that is given.", "Calculated moments can open a gap as narrow as this crystal's in one that is really a metal, as r²SCAN's do in TaSe₂, though a real gap may also be wider."]}}